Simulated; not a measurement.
{"formula": "Zr3CuC", "space_group": "Cmcm", "property": "Bader charges", "method": {"name": "r²SCAN, with Bader's analysis of the density", "program": "our DFT code", "known_error": "In our tests on over 100 crystals, our DFT code's and VASP's mean charges of an element differed by 0.01 e in the median, and by about 0.3 e at most, in perchlorates, where our DFT code's match a calculation with all the electrons."}, "notes": ["Sites are numbered by element in the order of the structure's list, and are given only where an element's atoms differ by 0.05 e or more.", "A Bader charge is not an oxidation state: in a salt it's usually smaller, and in an alloy it also counts how the atoms share the space.", "Our own script averages the atoms' charges, and gives any maximum of the density on a bond between two like atoms of a non-metal or metalloid to those atoms.", "Electrons between the atoms, as in an electride, count as an atom's unless the density has a maximum there."], "values": {"mean_charges_e": {"Zr": 1.35, "Cu": -1.78, "C": -2.27}, "charges_of_unlike_sites_e": {"Zr1": 1.26, "Zr2": 1.39}, "mean_basin_volumes_Å3": {"Zr": 16.0, "Cu": 23.1, "C": 15.0}}, "structure": {"cell": {"a": 3.367, "b": 11.394, "c": 8.959}, "sites": [["Zr", "4c", 0, 0.0614, 0.25], ["Zr", "8f", 0, 0.3714, 0.0592], ["Cu", "4c", 0, 0.7506, 0.25], ["C", "4a", 0, 0, 0]], "relaxed_in": "r²SCAN", "starting_structure": "a calculated one from the Open Quantum Materials Database"}, "ground_state": {"method": "r²SCAN", "program": "our DFT code", "energy_above_hull_meV_per_atom": 0, "magnetic_order": "none"}, "run_times": {"this_property": ["Our DFT code, r²SCAN single point with Bader charges (10 atoms, 576 k-points): 35 s on 4 vCPUs (AMD EPYC)."]}}